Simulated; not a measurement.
{"formula": "PtGa2", "space_group": "Fm-3m", "property": "electron–phonon coupling and superconductivity", "method": {"name": "Harmonic phonons and their coupling to the electrons by linear response in PBEsol, with spin–orbit coupling, and then the isotropic Eliashberg equations, with an assumed μ* of 0.13, the conventional value (arXiv:cond-mat/9604124), which we take at the phonons' root mean square energy", "program": "dft", "known_error": "In our tests on 11 heavy superconductors it gave 0.4 to 3.4 times the measured transition temperatures, and typically 0.8 times."}, "notes": ["The mesh of phonons stands for a supercell 13 Å wide. The electrons' smearing of 0.4 eV, with which the phonons were calculated, can hide a weak charge-density wave. For the sums over the Fermi surface, the phonons and their coupling were interpolated onto a much denser mesh.", "Our own script gets the gap at 0 K, which is Δ and not 2Δ, from the isotropic transition by Mitrović's fit, the coherence length from that gap, and the penetration depth from λ and the plasma energy, as means over directions for a crystal without defects.", "It's in PBEsol since the DFT code's linear response in r²SCAN doesn't take spin–orbit coupling."], "caution": "Some of these results are doubtful; see the notes after them.", "structure": {"cell": {"a": 5.935}, "sites": [["Pt", "4a", 0, 0, 0], ["Ga", "8c", 0.25, 0.25, 0.25]], "relaxed_in": "r²SCAN", "starting_structure": "a measured one from the Crystallography Open Database"}, "values": {"electron_phonon_coupling_lambda": 0.65, "lambda_by_the_element_that_moves": {"Pt": 0.34, "Ga": 0.31}, "three_lowest_branches_share_of_lambda_percent": 68, "most_strongly_coupled_share_of_the_zone_that_gives_half_of_lambda_percent": 40, "superconducting_temperature_K": 1.9, "superconducting_temperature_at_other_mu_star_K": {"0.10": 2.6, "0.16": 1.2}, "superconducting_temperature_anisotropic_K": 1.9, "superconducting_temperature_by_mcmillans_formula_K": 2.2, "superconducting_temperature_by_allen_and_dynes_formula_K": 2.3, "superconducting_gap_meV": 0.29, "gap_spread_percent": 18, "london_penetration_depth_nm": 32, "coherence_length_nm": 460, "sommerfeld_coefficient_with_phonon_enhancement_mJ_per_K2_per_mol_of_formula_units": 4.4, "states_of_both_spins_at_fermi_level_per_eV_per_atom": 0.38, "plasma_energy_eV": 7.9, "root_mean_square_fermi_speed_1e6_m_per_s": 1.04, "coupling_weighted_logarithmic_mean_phonon_energy_meV": 8.9, "coupling_weighted_root_mean_square_phonon_energy_meV": 13, "lambda_times_mean_square_phonon_energy_meV2": 110, "phonon_energy_below_which_half_of_lambda_lies_meV": 7.2, "highest_phonon_energy_meV": 25}, "measured": ["Measured: superconducting temperature 1.8 K (CaF2 type)."], "ground_state": {"method": "r²SCAN", "program": "dft", "energy_above_hull_meV_per_atom": 0, "magnetic_order": "none"}, "notes_on_the_results": {"notes": ["The values aren't for the structure given, but for the one to which it relaxes again in PBEsol without spin–orbit coupling, where its volume is 0.7% smaller.", "The anisotropic transition temperature is from equations that let the gap vary over the Fermi surface, and follow the density of states away from the Fermi level. At a quarter of that temperature, the middle 90% of the states at the Fermi level have gaps of 0.27 to 0.32 meV, a spread of 18% of their mean.", "With an eighth of the points on the mesh for the Fermi surface, λ comes out within 1%, and the transition within 0.1 K. The full mesh's density of states is within 3% of the converged one. The phonons' own mesh wasn't refined. The phonons were calculated directly at none of the wavevectors that would double the primitive cell, so an instability there could be missed."]}, "run_times": {"this_property": ["PBEsol single point (3 atoms, 6×6×6 k-mesh): 3 s on 4 vCPUs (Intel Xeon 6975P-C).", "PBEsol relaxation, 2 runs (3 atoms): 6 s (16×16×16 k-mesh, 4 steps) and 16 s (9×9×9 k-mesh, 5 steps) on 4 vCPUs.", "PBEsol+SOC DFPT electron–phonon coupling with its ground state, Boltzmann resistivity and Eliashberg equations (3 atoms, 9×9×9 k-mesh, 3×3×3 q-mesh, 24×24×24 fine k- and q-mesh): 6.3 min on 60 vCPUs (Intel Xeon).", "Together these used 6.3 vCPU-hours."]}}